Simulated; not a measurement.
{"step": "HI* + Br* → HBr* + I*", "face": "Mo(110)", "about": "Part of a network of reactions for the thermal atomic layer deposition of Mo on itself. The slab was cut from the crystal at rev-vdW-DF2's lattice (a = 3.149 Å), and is 6.7 Å thick, with its lowest 50% of atoms held. In rev-vdW-DF2's tests of this slab with Cl, CO and an adatom, a finer k-mesh than the energies' moved an energy of adsorption by up to 0.03 eV (1.5%), a wider cell (where the site was the same) by 0.02 eV (0.8%), and more held layers by 0.02 eV (0.9%), where the percentages are of those energies' mean size. ", "method": "Plane-wave PAW DFT in our DFT code. rev-vdW-DF2 made the structures and vibrations, from starts that learned potentials proposed, and r²SCAN+rVV10, optB88-vdW and RPBE are single points on those structures. optB88-vdW is close kin to rev-vdW-DF2, so their agreement shows little, and RPBE has no dispersion, so it binds large fragments too weakly. A star marks what is adsorbed. Each fragment is alone in its cell on a clean face, where a film that grows is crowded and rough. Energies are electronic, with no zero-point energy unless they say so. The slab is Mo64, with its lowest 32 atoms held, in a cell of 1.12 nm² by 25 Å, with a dipole correction. Its k-mesh is 2×2 shifted for structures and 3×3 for energies, which are extrapolated from a Gaussian smearing of 0.2 eV. Each energy had a search for lower electronic states. rev-vdW-DF2's also tested for a magnet, and the other methods have spin only where it found one. Wavenumbers are with the slab held still, so by the reduced mass the stretch of a bond to one of its atoms is too low, by up to about half where that atom is much the lighter. Reactants and products are each at their lowest found, and apart, from runs that aren't among those timed here. Atoms count as bonded within 1.22 times the sum of their covalent radii plus 0.1 Å, and hollows of different stacking aren't told apart.", "search": "The learned potential PET-MAD began 36 scans and 80 guesses with the bonds half made, and refined the lowest, which it also tried at 24 other places. Another learned potential climbed from 32 copies of the lowest tops. DFT tried 1 of the lowest paths, and a lower one may exist. Moves between sites and conformers are taken to be faster than the step. One calculator jumped between all these structures, which is the likely cause of any warning on its trajectory's energy.", "known_errors": ["Against 15 barriers of small molecules on Ru, Rh, Ir and NiAl, derived from measurements (three are those of functionals that match molecular beams, one of them RPBE), the mean absolute error was 0.41 eV (46% of the mean size) in rev-vdW-DF2, 0.50 (55%) in r²SCAN+rVV10, 0.35 (39%) in optB88-vdW and 0.16 (18%) in RPBE. On average rev-vdW-DF2 put the 7 from the gas 0.56 eV (77%) too low, the 5 splittings on the surface 0.29 eV (31%) too low and the 3 recombinations 0.28 eV (22%) too high. In rev-vdW-DF2, 29 differences between them of over 0.2 eV (0.87 on average) were 58% off, and 86% had the right sign. So rev-vdW-DF2 missed our pass mark (0.2 eV and 25%, with differences under 50% off and 85% right in sign). RPBE met it. Trends between faces are barely tested. No measured case had a halogen, a precursor or a large ligand, or was on Mo or a silicide.", "A random 162 steps were searched again on PET-MAD alone, about three times as hard and from another seed. In rev-vdW-DF2 its top was over 0.1 eV lower (about 14% of a typical barrier) in 24, and that much higher in 11. Only 10 of the lower ones were converged saddles that lead to the products, and those were at most 0.5 eV lower.", "As a test of the program alone, VASP made r²SCAN+rVV10 single points on the same structures for 1099 steps of smaller fragments without spin. Its barriers differed from our DFT code's by a mean 0.004 eV (0.6% of their mean size), and by at most 0.03."], "outcome": "The top is a saddle that was converged on DFT's forces, with a negative curvature along its mode. DFT relaxations from its two sides gave the structures before and after it. Those could stop at 0.05 eV/Å, so either may be a shelf and no true minimum.", "top_above_the_reactants_eV": {"rev-vdW-DF2": 0.19, "r²SCAN+rVV10": 0.21, "optB88-vdW": 0.21, "RPBE": 0.24, "range": "0.05 eV, 24% of their mean size (0.02 eV without RPBE)"}, "reaction_energy_eV": {"rev-vdW-DF2": 0.11, "r²SCAN+rVV10": 0.12, "optB88-vdW": 0.12, "RPBE": 0.11, "range": "0.01 eV, 9% of their mean size (0.01 eV without RPBE)", "signs": "agree"}, "rates": {"about": "By transition-state theory, at kT/h over the highest in free energy of the top and the two sides, with no tunnelling, diffusion or count of equivalent paths. Where two fragments meet, a constant is per site, and is to be multiplied by both coverages. The adsorbate's atoms vibrate harmonically on a rigid slab, with imaginary modes and those under 50 cm⁻¹ raised to that, which understates the entropy of what is loosely bound.", "°C": [200, 300, 400], "forward": {"rev-vdW-DF2_zero_point_change_to_the_top_eV": -0.06, "rev-vdW-DF2_prefactor_over_the_top_at_300_°C_per_s": "2.2e+12", "log10_rate_constant_per_s": {"rev-vdW-DF2": [10.8, 11.1, 11.3], "r²SCAN+rVV10": [10.7, 11.0, 11.2], "optB88-vdW": [10.7, 11.0, 11.2], "RPBE": [10.4, 10.7, 11.0], "range": [0.4, 0.4, 0.3], "range_without_RPBE": [0.1, 0.1, 0.1]}}, "backward": {"rev-vdW-DF2_zero_point_change_to_the_top_eV": -0.06, "rev-vdW-DF2_prefactor_over_the_top_at_300_°C_per_s": "1.1e+12", "log10_rate_constant_per_s": {"rev-vdW-DF2": [11.8, 11.9, 11.9], "r²SCAN+rVV10": [11.7, 11.8, 11.8], "optB88-vdW": [11.8, 11.9, 11.9], "RPBE": [11.3, 11.5, 11.6], "range": [0.5, 0.4, 0.3], "range_without_RPBE": [0.1, 0.1, 0.1]}}}, "in_rev-vdW-DF2": {"apart": {"HI*": "I to 2 Mo", "Br*": "Br to 3 Mo", "HBr*": "Br to 2 Mo", "I*": "I to 3 Mo"}, "along_the_path": {"before": {"eV_against_the_top_on_the_structures_mesh": -0.2, "parting_I1–H2_Å": 1.74, "forming_H2–Br3_Å": 2.71, "bonded": "I to 3 Mo; Br to 3 Mo"}, "top": {"eV_against_the_top_on_the_structures_mesh": 0.0, "parting_I1–H2_Å": 1.95, "forming_H2–Br3_Å": 1.79, "bonded": "I to 3 Mo; Br to 2 Mo"}, "after": {"eV_against_the_top_on_the_structures_mesh": -0.08, "parting_I1–H2_Å": 2.57, "forming_H2–Br3_Å": 1.53, "bonded": "I to 3 Mo; Br to 2 Mo"}}, "at_the_top": {"bonds_to_the_slab_Å": {"I1–Mo(s)": [2.86, 2.86, 3.25], "Br3–Mo(s)": [2.69, 2.72]}, "own_bonds_Å": {"I1–H2": 1.95, "H2–Br3": 1.79}, "bader_charge_e": -0.56, "bader_charges_e": {"I1": -0.24, "H2": 0.08, "Br3": -0.4}, "work_function_eV": {"clean": 4.84, "with_it": 4.38}, "d_band_centre_of_the_bonded_atoms_when_clean_eV": -0.21, "largest_move_of_a_slab_atom_Å": 0.09, "wavenumbers_cm-1": "140i 58 74 97 104 146 252 538 703", "structure_Å": "I1 0.00 0.00 2.45; H2 -0.42 1.85 2.90; Br3 -0.73 3.51 2.31; Mo(s) -0.36 -2.09 -0.01; Mo(s) -1.36 0.52 -0.01; Mo(s) 1.48 0.48 0.05; Mo(s) -2.22 3.14 0.06; Mo(s) 0.60 3.09 0.01"}}, "run_times": ["a search for a fragment's poses with the learned potential PET-MAD (66 atoms): 102 s on 16 vCPUs (AMD EPYC).", "a search for a step's saddles with the learned potential PET-MAD (67 atoms): 1,468 s on 16 vCPUs (AMD EPYC).", "rev-vdW-DF2 search for a saddle and its ends in our DFT code, with the learned potential PET-MAD choosing the steps (67 atoms): 346 s on 16 vCPUs (AMD EPYC).", "rev-vdW-DF2 relaxation of a slab in our DFT code (64 atoms): 29 s on 16 vCPUs (AMD EPYC).", "rev-vdW-DF2 single point on a slab in our DFT code, with a search for lower electronic states, 3 runs (64 to 67 atoms): 20 to 354 s each on 16 vCPUs (AMD EPYC).", "r²SCAN+rVV10 single point on a slab in our DFT code, with a search for lower electronic states, 2 runs (64 to 67 atoms): 166 to 185 s each on 16 vCPUs (AMD EPYC).", "optB88-vdW single point on a slab in our DFT code, with a search for lower electronic states, 2 runs (64 to 67 atoms): 41 to 66 s each on 16 vCPUs (AMD EPYC).", "RPBE single point on a slab in our DFT code, with a search for lower electronic states, 2 runs (64 to 67 atoms): 43 to 45 s each on 16 vCPUs (AMD EPYC).", "searches for saddles and their ends with a learned potential, and not DFT (67 atoms): 16 s on one shared H100.", "rev-vdW-DF2 force constants of an adsorbate by finite differences in our DFT code (67 atoms): 249 s on 16 vCPUs (AMD EPYC)."]}